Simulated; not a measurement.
{"material": "amorphous SiO₂/largely crystalline HfO₂ with an oxide layer of P, at 3.6×10¹⁴ cations/cm²", "family": "thinner and thicker dipole layers between amorphous silica and largely crystalline hafnia", "design": {"dopant": "P", "codopant": null, "share": 50, "cations": 4}, "added_cations_1e14_per_cm2": {"P": 3.63}, "method": "Learned potentials made this structure. NEP89 quenched the two films, and PET-MAD relaxed them, and then, with every mass set to 25 u, melted the middle of the stack at 5000 K, held it at 3200 K for 4.5 ps, cooled it to 1400 K in 9 ps and then to 100 K, and relaxed it. r²SCAN at 500 eV (PAW, Γ point, dipole correction) then relaxed it for up to 12 steps, towards 0.12 eV/Å. Atoms tagged 0 stayed where the potentials put them, and those tagged 2 moved as one body. The undoped stacks' and crystalline oxides' values were calculated beforehand in the DFT code, with the same PAW files. A threshold shift is the vacuum step of a blank, which is the same stack with a layer of HfO₂, less this stack's. In trials with P alone, at eight cations a cell, no chain of bonds joined the silica to the hafnia in 3 of 16 cells. The shift of such a cell is that of two separate faces with the oxide between them, and not of a bonded gate stack. The blank's layer has as many cations as this one. What HSE06 adds to the blank is taken from a blank with eight. No cell was tested for whether bonds still join the silica to the hafnia.", "check_against_measurements": "At this dose the method failed its check. With La, Al and Y, mean shifts from the blank were 0.165 V off, where predicting no shift gives 0.166, though the three came out in the measured order. From the stack with no layer, which wasn't the check's zero, they were 0.05 V off. The measured values were interpolated or scaled from other doses, and the other elements and quantities are unchecked at this one. No measured shift was compared for P.", "limits": "There is no silicon channel, gate metal or fixed charge, and the layer was put at the interface by hand. The potentials have no explicit long-range electrostatics. PET-MAD's energies favour large dipoles more than r²SCAN's do, so it probably exaggerates differences between layers. The slab's free faces can set its gap. The melt's height is fixed by an assumed volume for each oxide, which the added thickness mostly repeats.", "note": "This is one small glass. Its step scatters from glass to glass by 0.6 to 1.2 V, depending on the layer, so only the mean of many is a prediction. A state's shares are as the DFT code divides it among the atoms, and another division would give other shares.", "zero_of_the_shifts": "The blank only adds HfO₂ to HfO₂, which should shift nothing, yet its vacuum step lies 0.21 ± 0.05 V from that of the stack with no layer, for an unknown cause. So the zero of these shifts is unsure by about that much, and those from the blank were mostly more negative than the measured ones.", "threshold_shift_of_all_cells_V": {"mean": -0.43, "standard_error": 0.091, "cells": 123, "mean_from_the_stack_with_no_layer": -0.207}, "r2SCAN": {"vacuum_step_hafnia_less_silica_eV": -1.46, "slab_gap_eV": 3.997, "highest_filled_state_shares": {"Si": 0.0, "O": 0.95, "Hf": 0.04, "P": 0.01}, "lowest_empty_state_shares": {"Si": 0.0, "O": 0.43, "Hf": 0.56, "P": 0.0}, "threshold_shift_V": -0.476, "largest_force_left_eV_per_angstrom": 0.042, "dopants": {"P": {"effective_coordination_number": 3.93, "oxygen_bond_angstrom": 1.537, "share_of_its_oxygens_on_Si": 0.07, "share_of_its_oxygens_on_Hf": 0.87}}, "Si_O_Si_bridges": 45, "oxygens_on_one_Si": 6, "O_O_bonds": 0}, "structure_from_the_learned_potentials": {"cell_angstrom": [10.5, 10.5, 29.0], "elements": "Si O O O O Si Si O O O Si O Si O O Si Si O Si Si O O O O O O O Si O O Si O O O O O O O Si O Si Si O O Si O Si O O O O Si O O O O Si O O O Si O O Si O O Si O O Si Si Si O Hf Hf O O O O O O O O Hf O Hf O O O O O Hf O Hf O Hf O O O O O Hf Hf O O Hf Hf O O O O O Hf Hf O O O O Hf Hf O O O O Hf Hf O O O O Hf Hf O O Hf Hf O Hf Hf O O O Hf O O P P P O O O P O O O O O O", "tags": "00000101101101110010101010110010110000110110010101101101111000011010010022122212111111222121212112212111221211122211112212211211122222211221221111111111111111", "positions_angstrom": [[2.89, 8.423, 6.044], [7.888, 6.806, 6.392], [8.286, 2.009, 7.37], [9.665, 8.575, 5.896], [4.387, 8.602, 5.468], [8.268, 3.011, 13.067], [6.776, 9.222, 8.925], [4.094, 3.372, 10.048], [9.86, 3.44, 13.082], [8.072, 8.752, 8.061], [0.685, 8.403, 11.058], [10.125, 4.654, 10.75], [1.938, 3.24, 7.111], [7.367, 0.027, 9.789], [7.513, 8.354, 17.78], [9.253, 5.899, 10.166], [1.843, 8.073, 8.585], [3.144, 2.26, 6.631], [6.756, 5.658, 12.014], [1.388, 6.0, 6.586], [5.905, 1.876, 10.797], [4.971, 0.527, 5.878], [1.391, 8.381, 12.511], [1.742, 9.541, 5.686], [7.527, 4.455, 12.867], [8.966, 5.626, 8.58], [7.763, 5.862, 10.754], [6.127, 2.841, 14.971], [0.643, 9.047, 8.044], [0.4, 2.81, 6.806], [0.562, 0.906, 10.236], [2.182, 4.626, 6.348], [4.209, 8.415, 12.152], [7.714, 2.456, 14.53], [7.006, 9.18, 5.633], [5.868, 2.868, 6.323], [1.496, 6.551, 8.117], [10.315, 5.756, 6.288], [2.878, 7.725, 12.83], [6.087, 8.321, 10.114], [8.16, 8.385, 6.467], [6.959, 0.733, 11.228], [7.976, 1.699, 12.101], [10.125, 0.452, 6.416], [8.85, 5.644, 6.957], [2.159, 1.327, 10.128], [0.329, 9.528, 6.506], [2.021, 8.166, 10.141], [4.987, 1.571, 8.382], [10.448, 1.973, 11.248], [2.751, 6.18, 12.53], [9.874, 1.693, 7.388], [0.199, 9.923, 10.754], [6.377, 9.981, 12.119], [2.157, 7.042, 5.608], [6.594, 7.249, 12.512], [5.803, 8.466, 11.747], [1.89, 3.606, 11.474], [10.052, 7.295, 10.624], [5.635, 9.435, 7.798], [4.702, 1.822, 6.79], [6.578, 3.609, 8.684], [3.113, 8.473, 7.661], [0.223, 3.488, 11.694], [9.768, 7.693, 15.905], [1.97, 3.516, 8.696], [2.549, 2.93, 10.086], [10.328, 1.296, 8.872], [8.047, 4.34, 6.492], [5.453, 2.669, 9.487], [7.188, 3.207, 7.214], [5.518, 9.542, 6.185], [3.524, 2.106, 21.704], [0.023, 0.636, 23.097], [5.127, 5.526, 16.441], [7.019, 2.106, 21.708], [5.268, 4.593, 23.474], [5.274, 7.035, 23.525], [10.326, 7.331, 18.819], [5.275, 9.843, 23.47], [9.181, 10.09, 15.214], [1.551, 3.689, 19.695], [10.201, 4.922, 18.021], [3.493, 8.124, 18.801], [1.074, 9.352, 15.261], [10.287, 2.694, 18.301], [0.02, 4.634, 21.517], [0.018, 7.357, 21.712], [0.028, 9.885, 21.513], [0.346, 1.024, 19.133], [1.776, 9.84, 23.468], [9.066, 6.556, 17.563], [3.521, 4.635, 21.518], [3.607, 4.05, 19.106], [0.021, 2.109, 21.711], [6.974, 4.339, 19.475], [1.832, 8.637, 19.872], [3.522, 7.355, 21.714], [8.769, 4.594, 23.472], [5.234, 5.194, 18.471], [7.026, 7.353, 21.706], [3.842, 4.631, 13.183], [0.737, 5.629, 19.61], [5.119, 3.107, 13.793], [1.776, 1.782, 23.52], [3.524, 0.636, 23.095], [4.326, 0.902, 17.153], [8.767, 7.038, 23.532], [2.444, 8.015, 16.928], [5.888, 1.417, 15.763], [8.702, 3.29, 19.718], [3.528, 9.88, 21.513], [7.022, 5.887, 23.101], [8.77, 3.224, 21.999], [5.329, 3.282, 19.988], [8.844, 1.902, 17.183], [3.28, 2.112, 15.84], [3.276, 4.428, 16.893], [7.02, 0.638, 23.1], [8.771, 8.473, 21.996], [3.78, 9.953, 18.359], [1.769, 4.59, 23.473], [8.775, 9.846, 23.465], [5.325, 8.357, 19.835], [7.7, 0.646, 16.261], [1.771, 8.471, 21.996], [8.74, 9.093, 19.913], [3.699, 2.243, 18.381], [7.79, 5.984, 18.898], [5.269, 1.787, 23.527], [5.27, 3.226, 21.999], [5.274, 8.472, 21.998], [1.765, 7.032, 23.526], [7.022, 9.883, 21.516], [0.017, 5.886, 23.102], [6.869, 9.523, 19.393], [2.582, 6.089, 19.141], [1.772, 3.224, 21.997], [3.518, 5.885, 23.104], [5.271, 5.122, 11.815], [8.769, 1.786, 23.526], [7.023, 4.631, 21.518], [0.131, 9.598, 19.358], [6.521, 0.385, 18.002], [3.432, 10.057, 15.754], [2.556, 8.854, 15.662], [10.155, 9.163, 15.929], [6.545, 8.037, 16.579], [2.984, 7.993, 14.47], [4.541, 5.724, 14.612], [5.112, 7.658, 17.069], [2.447, 3.375, 15.986], [6.599, 9.24, 15.684], [10.254, 9.661, 17.36], [1.145, 3.048, 16.738], [7.078, 6.654, 16.118], [2.294, 3.995, 14.604], [6.258, 3.947, 16.147]]}, "structure_after_r2SCAN": {"cell_angstrom": [10.5, 10.5, 29.0], "elements": "Si O O O O Si Si O O O Si O Si O O Si Si O Si Si O O O O O O O Si O O Si O O O O O O O Si O Si Si O O Si O Si O O O O Si O O O O Si O O O Si O O Si O O Si O O Si Si Si O Hf Hf O O O O O O O O Hf O Hf O O O O O Hf O Hf O Hf O O O O O Hf Hf O O Hf Hf O O O O O Hf Hf O O O O Hf Hf O O O O Hf Hf O O O O Hf Hf O O Hf Hf O Hf Hf O O O Hf O O P P P O O O P O O O O O O", "tags": "00000101101101110010101010110010110000110110010101101101111000011010010022122212111111222121212112212111221211122211112212211211122222211221221111111111111111", "positions_angstrom": [[2.89, 8.423, 6.044], [7.888, 6.806, 6.392], [8.286, 2.009, 7.37], [9.665, 8.575, 5.896], [4.387, 8.602, 5.468], [8.322, 3.062, 12.982], [6.776, 9.222, 8.925], [4.113, 3.39, 10.039], [9.905, 3.507, 13.038], [8.072, 8.752, 8.061], [0.726, 8.443, 11.056], [10.186, 4.69, 10.705], [1.938, 3.24, 7.111], [7.368, 0.045, 9.758], [7.646, 8.459, 17.733], [9.312, 5.941, 10.143], [1.843, 8.073, 8.585], [3.144, 2.26, 6.631], [6.806, 5.72, 11.979], [1.388, 6.0, 6.586], [5.901, 1.876, 10.792], [4.971, 0.527, 5.878], [1.431, 8.434, 12.507], [1.742, 9.541, 5.686], [7.553, 4.494, 12.829], [8.966, 5.626, 8.58], [7.842, 5.944, 10.762], [6.19, 2.92, 14.851], [0.643, 9.047, 8.044], [0.4, 2.81, 6.806], [0.592, 0.932, 10.225], [2.182, 4.626, 6.348], [4.254, 8.486, 12.157], [7.781, 2.483, 14.437], [7.006, 9.18, 5.633], [5.868, 2.868, 6.323], [1.496, 6.551, 8.117], [10.315, 5.756, 6.288], [2.923, 7.788, 12.815], [6.109, 8.332, 10.126], [8.16, 8.385, 6.467], [6.991, 0.758, 11.195], [8.029, 1.76, 12.006], [10.125, 0.452, 6.416], [8.85, 5.644, 6.957], [2.19, 1.339, 10.116], [0.329, 9.528, 6.506], [2.053, 8.198, 10.134], [4.987, 1.571, 8.382], [10.499, 2.018, 11.23], [2.8, 6.249, 12.475], [9.874, 1.693, 7.388], [0.229, 9.957, 10.756], [6.443, 10.016, 12.114], [2.157, 7.042, 5.608], [6.627, 7.288, 12.522], [5.847, 8.509, 11.754], [1.94, 3.641, 11.459], [10.106, 7.331, 10.604], [5.635, 9.435, 7.798], [4.702, 1.822, 6.79], [6.578, 3.609, 8.684], [3.113, 8.473, 7.661], [0.278, 3.534, 11.659], [9.902, 7.872, 15.808], [1.97, 3.516, 8.696], [2.574, 2.942, 10.075], [10.328, 1.296, 8.872], [8.047, 4.34, 6.492], [5.461, 2.672, 9.481], [7.188, 3.207, 7.214], [5.518, 9.542, 6.185], [3.72, 2.294, 21.616], [0.22, 0.823, 23.009], [5.27, 5.664, 16.297], [7.216, 2.293, 21.62], [5.465, 4.781, 23.386], [5.471, 7.222, 23.437], [10.517, 7.512, 18.719], [5.472, 10.03, 23.382], [9.325, 10.266, 15.063], [1.752, 3.876, 19.613], [10.393, 5.094, 17.952], [3.682, 8.279, 18.738], [1.208, 9.555, 15.243], [10.429, 2.859, 18.212], [0.217, 4.821, 21.429], [0.214, 7.545, 21.624], [0.225, 10.072, 21.425], [0.544, 1.188, 19.002], [1.973, 10.028, 23.38], [9.256, 6.722, 17.482], [3.717, 4.822, 21.43], [3.804, 4.207, 19.006], [0.218, 2.296, 21.623], [7.162, 4.503, 19.385], [2.011, 8.806, 19.788], [3.718, 7.542, 21.626], [8.966, 4.781, 23.384], [5.441, 5.315, 18.325], [7.222, 7.541, 21.618], [3.919, 4.701, 13.075], [0.944, 5.814, 19.518], [5.165, 3.139, 13.681], [1.972, 1.969, 23.432], [3.721, 0.823, 23.007], [4.441, 1.037, 17.044], [8.964, 7.225, 23.444], [2.548, 8.194, 16.906], [5.99, 1.532, 15.702], [8.888, 3.444, 19.638], [3.724, 10.067, 21.425], [7.218, 6.075, 23.013], [8.966, 3.411, 21.911], [5.518, 3.466, 19.909], [9.004, 2.09, 17.07], [3.351, 2.218, 15.761], [3.427, 4.566, 16.771], [7.217, 0.825, 23.012], [8.968, 8.661, 21.908], [3.945, 10.102, 18.264], [1.966, 4.777, 23.385], [8.972, 10.034, 23.377], [5.513, 8.536, 19.754], [7.862, 0.821, 16.146], [1.968, 8.658, 21.908], [8.934, 9.264, 19.826], [3.917, 2.409, 18.282], [8.01, 6.132, 18.838], [5.466, 1.974, 23.439], [5.467, 3.413, 21.911], [5.471, 8.659, 21.91], [1.962, 7.22, 23.438], [7.219, 10.071, 21.428], [0.213, 6.073, 23.014], [7.061, 9.691, 19.301], [2.79, 6.255, 19.029], [1.969, 3.411, 21.909], [3.715, 6.073, 23.016], [5.337, 5.18, 11.698], [8.966, 1.974, 23.438], [7.219, 4.819, 21.43], [0.31, 9.765, 19.26], [6.741, 0.538, 17.909], [3.598, 10.148, 15.632], [2.668, 8.984, 15.612], [10.259, 9.349, 15.838], [6.702, 8.162, 16.512], [3.015, 8.038, 14.457], [4.682, 5.8, 14.46], [5.253, 7.794, 16.967], [2.569, 3.517, 15.898], [6.788, 9.37, 15.629], [10.249, 9.855, 17.277], [1.27, 3.232, 16.657], [7.229, 6.782, 16.036], [2.397, 4.112, 14.508], [6.366, 4.075, 15.964]]}, "run_times": ["melt and quench of 2 cells with the learned potential PET-MAD, 64 runs (158 atoms): 2,179 to 6,415 s each on 4 vCPUs (AMD EPYC, Intel Xeon).", "r²SCAN relaxation, 128 runs (158 atoms): 103 to 735 s each on 16 vCPUs (AMD EPYC, Intel Xeon).", "HSE06 single point, 4 runs (158 atoms): 361 to 470 s each on 16 vCPUs (AMD EPYC)."]}